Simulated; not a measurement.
{"formula": "ZrPd6Sb", "space_group": "P4/mmm", "property": "electric field gradients and quadrupole couplings", "method": {"name": "r²SCAN", "program": "our DFT code", "known_error": "In our tests on 74 crystals, 83 quadrupole couplings of various elements lay typically 10% from the measured ones, and within 25% four times in five, though small ones can be far off."}, "notes": ["The gradients are for atoms at rest. Vzz is the tensor's principal value of largest size. A coupling is the size of eQVzz/h, for the isotope's tabulated quadrupole moment Q (Stone, IAEA, INDC(NDS)-0833, 2021). A site's number counts its element's sites in the structure's order.", "Spin–orbit coupling is left out, which can move the gradients at and beside Sb. In our tests it moved some heavy elements' by next to nothing, and Bi's in Bi₂Se₃ by over half."], "caution": "Some of these results are doubtful; see the notes after them.", "values": {"sites": {"Zr": {"Vzz_1e21_V_per_m2": -4.72, "asymmetry": 0.0, "isotope": "91Zr", "quadrupole_coupling_size_MHz": 20.1, "highest_NQR_line_MHz": 6.03}, "Pd1": {"Vzz_1e21_V_per_m2": -9.76, "asymmetry": 0.21, "isotope": "105Pd", "quadrupole_coupling_size_MHz": 156, "highest_NQR_line_MHz": 46.3}, "Pd2": {"Vzz_1e21_V_per_m2": -9.39, "asymmetry": 0.28, "isotope": "105Pd", "quadrupole_coupling_size_MHz": 150, "highest_NQR_line_MHz": 44.3}, "Sb": {"Vzz_1e21_V_per_m2": 1.98, "asymmetry": 0.0, "Vzz_axis": "along c", "isotope": "121Sb", "quadrupole_coupling_size_MHz": 26.0, "highest_NQR_line_MHz": 7.81}}}, "structure": {"cell": {"a": 5.681, "c": 3.997}, "sites": [["Zr", "1a", 0, 0, 0], ["Pd", "2f", 0, 0.5, 0], ["Pd", "4k", 0.2456, 0.2456, 0.5], ["Sb", "1c", 0.5, 0.5, 0]], "relaxed_in": "r²SCAN", "starting_structure": "a calculated one from the Alexandria database"}, "ground_state": {"method": "r²SCAN", "program": "our DFT code", "energy_above_hull_meV_per_atom": 50, "magnetic_order": "none"}, "notes_on_the_results": {"notes": ["By Löwdin's projections, Sb's p orbital along the axis of Vzz holds 1.07 electrons, and the two across it 1.10 each on average. These counts move charge from anions to cations, so they compare only between sites with like neighbours, and to about 0.03 electron. In our tests an imbalance of under 0.2 electron followed the gradient poorly.", "The gradient at Pd1 and Pd2 is what is left of large parts that cancel. In our repeats of gradients over 0.3 × 10²¹ V/m² that passed our other checks, our DFT code's and VASP's sizes differed by over a quarter at 3 of 36 sites of Pd and 12 of 55 of Pt.", "At Zr, Pd1 and Pd2, a coarser mesh of k-points may change the gradient by up to a quarter, or by 0.04 × 10²¹ V/m² where it is small."]}, "run_times": {"this_property": ["Our DFT code, r²SCAN single point with electric field gradients (8 atoms, 3,000 k-points): 17 s on 16 vCPUs (AMD EPYC).", "Our DFT code, r²SCAN single point with electric field gradients (8 atoms, 1,408 k-points): 31 s on 4 vCPUs (AMD EPYC).", "Our DFT code, r²SCAN single point (8 atoms, 648 k-points): 24 s on 4 vCPUs (AMD EPYC).", "Together these used 8.2 vCPU-minutes."]}}